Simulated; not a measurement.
{"formula": "MnSiN2", "space_group": "Pna2_1", "property": "surface energy and band edges", "of": {"face": "(1 1 0)", "terminations": ["Mn, with N at 0.27 Å beneath it as cut", "MnN, with MnN at 0.39 Å beneath it as cut"]}, "method": {"name": "r²SCAN on a slab", "program": "dft"}, "notes": ["The cut breaks 9.5 Mn–N (2.09 to 2.12 Å) and 4.7 Si–N (1.75 Å) bonds per nm², besides 4.7 Mn–Mn (3.07 Å) contacts, for the two new faces together.", "The slab's two sides differ, so its energy and stress are their means, and any pair of numbers is in the order of the terminations.", "The slab is bare and stoichiometric. A learned potential (PET-OMat) chose its cut.", "The remaining notes are on the crystal's structure and ground state.", "A real form can lie above another if it is made at high pressure or temperature. DFT can also misrank two forms, as r²SCAN puts rutile above anatase, and hcp Co above bcc.", "r²SCAN can choose the wrong magnetic order, or give one to a crystal that really has none."], "caution": "Some of these results are doubtful; see the notes after them.", "values": {"mean_surface_energy_J_per_m2": null, "ionisation_energy_eV": null, "electron_affinity_eV": null}, "structure": {"cell": {"a": 5.234, "b": 6.446, "c": 5.074}, "sites": [["Mn", "4a", 0.077, 0.1252, 0], ["Si", "4a", 0.0692, 0.6249, 0.0028], ["N", "4a", 0.0511, 0.5926, 0.3441], ["N", "4a", 0.1112, 0.1579, 0.413]], "relaxed_in": "r²SCAN", "starting_structure": "a measured one from the Crystallography Open Database", "slab": {"atoms": 80, "thickness_A": 20.3, "surface_cell": {"a": 5.07, "b": 8.3, "gamma": 90.0}}}, "ground_state": {"method": "r²SCAN", "program": "dft", "energy_above_hull_meV_per_atom": 7, "magnetic_order": "antiferromagnetic"}, "notes_on_the_results": {"notes": ["As cut, the slab has an electric field inside, from a polar cut or from charge that passes between its sides, and it wasn't relaxed. Another termination of this face needn't have one. Such a field tilts a slab's levels, and makes its energy depend on its thickness. So its figures are unreliable, and none is given as a value.", "The remaining notes are on the crystal's structure and ground state.", "The crystal lies 7 meV per atom above another structure of this formula, one from our own calculations in space group I-42d.", "Without a U, the gap in r²SCAN of a compound with moments on an open d shell can be several times too narrow."], "on_the_method": {"known_error": "None applies, since it gives no value."}}, "run_times": {"this_property": ["The learned potential PET-OMat, first guess at the structure, which DFT may not use (16 atoms): 7 s on 4 vCPUs (AMD EPYC).", "The learned potential PET-OMat, screening and relaxations of candidate slabs, 4 runs: from 92 s (at most 96 atoms, 1 face) to 7.6 min (at most 96 atoms, 13 faces) on 16 vCPUs, summing to 12 min.", "r²SCAN relaxation in a fixed cell, 6 runs (spin-polarised, cell with vacuum): from 26 s (32 atoms, 12 k-points, 6 steps) to 2.3 min (80 atoms, 15 k-points, 6 steps) on 16 vCPUs (AMD EPYC), summing to 5.9 min.", "r²SCAN single point, 12 runs (spin-polarised): from 18 s (32 atoms, 16 k-points, cell with vacuum) to 7.3 min (80 atoms, 77 k-points, cell with vacuum) on 16 vCPUs (AMD EPYC), summing to 17 min.", "r²SCAN single point, 4 runs (spin-polarised): from 22 s (16 atoms, 80 k-points) to 33 s (32 atoms, 6 k-points, cell with vacuum) on 4 vCPUs (AMD EPYC), summing to 1.7 min.", "r²SCAN single point with band energies, 3 runs (spin-polarised, cell with vacuum): from 82 s (48 atoms, 16 k-points, bands at 29 k-points) to 4.2 min (80 atoms, 24 k-points, bands at 29 k-points) on 16 vCPUs (AMD EPYC), summing to 7.3 min.", "r²SCAN single point with band energies (16 atoms, 54 k-points, bands at 1 k-point, spin-polarised): 18 s on 4 vCPUs (AMD EPYC).", "HSE06 single point with band energies (16 atoms, 54 k-points, bands at 7 k-points, spin-polarised): 58 s on 16 vCPUs (AMD EPYC).", "HSE06 single point, 3 runs (spin-polarised, cell with vacuum): from 66 s (32 atoms, 6 k-points) to 3.6 min (48 atoms, 8 k-points) on 16 vCPUs (AMD EPYC), summing to 5.8 min.", "Together these used 13 vCPU-hours.", "These runs were for 4 cuts of its faces together."]}}